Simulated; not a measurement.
{"property": "hyperfine couplings of a paramagnetic defect, as ESR and ENDOR would see them", "host": "bixbyite Y₂O₃", "formula": "Y2O3", "defect": "F on a site of O next to a vacancy of Y", "symbol": "F_O–v_Y", "charge": -1, "spin_S": "1/2", "lies_on": "site 1 of Y's 2 kinds (6 O at a mean 2.28 Å in the crystal)", "method": "Every coupling is calculated by DFT, and not measured, in the plane-wave PAW program VASP 6.6.1 (a patched build), with the tensors as in Szász, Hornos, Marsman and Gali (Phys. Rev. B 88, 075202). Each is under its method's name: the screened hybrid HSE06; DD-PBE0, an unscreened hybrid with a share of 1/ε∞ = 0.267 of exact exchange (with ε∞ from r²SCAN in our DFT code); the meta-GGA r²SCAN; or the GGA PBEsol. With less exact exchange a trapped carrier tends to spread further. The cell has 160 sites, on r²SCAN's lattice from our DFT code, with the Γ point alone, a cutoff of 400 eV and the PAW files F, O and Y_sv. The starting structure and the spin came from an earlier search over sites, shapes and spins, in r²SCAN and HSE06 in our DFT code. HSE06 relaxed it at that spin, aiming at forces under 0.05 eV/Å. Each method was then made self-consistent at that one structure and spin, from HSE06's orbitals. The contact term includes VASP's perturbative term for the core's polarisation at F and O, which VASP finds with a GGA's potential in every method. It leaves out the frozen core's polarisation at Y. The calculation is scalar-relativistic, with no spin–orbit coupling, and so has no g shift and no orbital term. It has no vibrations either. Nuclear spins, moments and abundances are from EasySpin's table, after Stone (IAEA INDC(NDS)-0658 and 0650).", "lab_check": "For nuclei other than transition-metal guests' own, the method passed its check against 73 measured couplings of 45 centres: HSE06's median error in a coupling's size was 7%, with 65 within 30%. DD-PBE0's was 7%, r²SCAN's 10% and PBEsol's 19%. HSE06's median error in 16 measured quadrupole couplings' sizes was 8%, and 58 of 71 centres had the point group of their source's model. Signs weren't checked, and many of the measured values were read from abstracts or from others' tables. Another 8 measured centres have no finished calculation.", "known_error": "In tests in HSE06 on a few centres, the largest coupling of the atom with the most spin changed by up to 7% in a cell twice as large (5 centres, in SiC, AlN, Si₃N₄ and HfO₂), by up to 3% with a higher cutoff and finer grids (9 centres), and by under 1% when relaxed further (10). In the first two of those tests, weaker couplings changed by up to 11% and 6%. All of those were at the Γ point. For five more centres in smaller cells of InGaZnO₄, In₂O₃ and ZnO, three of them at a mean-value point, the higher cutoff and finer grids changed none by over 4%. In narrower gaps the spin reaches further, and the errors are larger: for Se⁺ in Si, in PBEsol, 512 sites on a mesh changed the nearest Si's coupling by about 20%, and a weaker one by over a factor of two. Each PAW file was tested on a few small radicals or free ions, against all-electron X2C in PySCF in the same functional, with the coupling's operator by our own code. Each isotope below has VASP's error in a for the worst test with s-like spin, and for the worst with pure p or d spin, whose a comes from polarisation alone, where there was such a test. Those errors are percentages of the all-electron HSE06 value, and a positive one lies on the side away from zero. With p or d spin, much of r²SCAN's and PBEsol's difference from HSE06 in a is this error in the core's treatment, so b and the atoms' spins compare the functionals more fairly. The field gradients weren't tested in that way. Quadrupole couplings of B, Zn, Ga, Ge and In may be somewhat off. Searching 61 defects again, with three times the random moves, found a lower state at 7 of their 183 stable charges (4%).", "definitions": "Couplings are for H = S·A·I, with the state's whole spin S, and include the sign of the isotope's magnetic moment. The isotropic part a is the contact term. The axial part b is half of the dipolar principal value of largest size, so an axial tensor has a + 2b along its axis and a − b across it. At g = 2, 28.0 MHz splits a line by 1 mT. Vzz is the electric field gradient's principal value of largest size, and η is |Vxx − Vyy|/|Vzz|. In the methods other than HSE06, b and Vzz are from the principal values whose axes lie nearest to HSE06's. An atom's spin is the net spin, in electrons, of all the space that is nearer to it than to any other atom, so a vacancy's is shared among its neighbours. The parts by angular momentum are those within its PAW sphere, which misses much of a diffuse orbital and can take in some of a neighbour's. Places are in Å from the defect's middle. They and the axes are in the Cartesian frame of the primitive cell below. A small v is a vacancy.", "notes": ["In the search this charge was never the lowest, at any Fermi level in the gap, so it would be seen only out of equilibrium, as after light or irradiation."], "structure_in_HSE06": {"in_words": "One F lies on a 4-fold site of O, with 3 Y at 2.26 to 2.41 Å and 2 O at 2.79 to 2.81 Å. A 6-fold site of Y is empty, 2.52 Å from the F.", "atoms_as_element_x_y_z_spin": ["F 0.59 -0.84 -0.73 0.00", "Y -0.65 -1.85 -2.33 0.00", "Y 2.09 -1.45 0.85 0.00", "Y 1.74 0.90 -1.93 0.00", "O -1.81 2.52 2.18 0.89", "O 1.11 2.36 -0.54 0.00", "O -2.29 -0.70 1.99 0.01", "O -2.14 2.11 -0.97 0.02", "O 0.95 -0.43 2.44 0.00", "O 3.31 -0.20 -0.73 0.00", "O 0.87 -0.55 -3.51 0.00", "O -1.62 -2.97 -0.67 0.00"]}, "spin_on_all_atoms_by_element": {"HSE06": {"F": 0.0, "O": 1.02, "Y": -0.02}, "DD-PBE0": {"F": 0.0, "O": 1.02, "Y": -0.02}, "r²SCAN": {"F": 0.0, "O": 1.03, "Y": -0.03}, "PBEsol": {"F": 0.0, "O": 1.02, "Y": -0.02}}, "isotopes": {"¹⁹F": {"I": "1/2", "γ/2π_MHz/T": 40.078, "natural_abundance_percent": 100.0, "tests_on_radicals": {"with s-like spin": {"all_electron_a_in_HSE06_MHz": 999, "VASP's_error_percent": {"HSE06": -1, "r²SCAN": 7, "PBEsol": 0}}, "with pure p spin": {"all_electron_a_in_HSE06_MHz": 153, "VASP's_error_percent": {"HSE06": 32, "r²SCAN": 205, "PBEsol": 59}}, "VASP's_error_in_b_in_HSE06_percent": 1}}, "¹⁷O": {"I": "5/2", "γ/2π_MHz/T": -5.774, "Q_barn": -0.0256, "natural_abundance_percent": 0.038, "tests_on_radicals": {"with s-like spin": {"all_electron_a_in_HSE06_MHz": -275, "VASP's_error_percent": {"HSE06": 3, "r²SCAN": 15, "PBEsol": 6}}, "with pure p spin": {"all_electron_a_in_HSE06_MHz": -58.8, "VASP's_error_percent": {"HSE06": 5, "r²SCAN": 69, "PBEsol": 19}}, "VASP's_error_in_b_in_HSE06_percent": 2}}, "⁸⁹Y": {"I": "1/2", "γ/2π_MHz/T": -2.095, "natural_abundance_percent": 100.0, "tests_on_radicals": {"with pure d spin": "none", "with s-like spin": {"all_electron_a_in_HSE06_MHz": -782, "VASP's_error_percent": {"HSE06": 3, "r²SCAN": 4, "PBEsol": 3}}, "VASP's_error_in_b_in_HSE06_percent": 8}}}, "about_the_shells": "No symmetry was imposed on the runs. The approximate point group has those of the crystal's operations that keep the nearby atoms within 0.07 Å (0.2 Å in a flexible network, if its bonds match), and the main spins and their couplings within 15%, in HSE06 or on a mesh if one was run. Spins and tensors are averaged over it, since the supercell and its k-point often have less symmetry than the defect. Where they split like nuclei by more than that, the group found is too low. A shell is the nuclei of one element that lie about as far from the defect's middle and whose principal values match within about 5% of the largest, by symmetry or by chance. Its values are their mean, and its place, neighbours and axis are those of one of them. Only the defect's own atoms, those with the most spin and the most strongly coupled are given, and none that lies nearly as close to the defect's image in the next cell. The values are for one frozen structure, whose spin can be gathered on fewer atoms than ESR finds. A real centre that hops or tunnels between like distortions shows their average, and one on another of the host's sites may differ.", "approximate_point_group": "C1", "shells": [{"nucleus": "¹⁹F", "count": 1, "role": "the defect's own", "place_Å": "0.59 -0.84 -0.73", "from_the_nearest_atom_with_the_most_spin_Å": 5.05, "neighbours": "3 Y at 2.26 to 2.41 Å", "spin_on_each_atom": {"HSE06": 0.0, "DD-PBE0": 0.0, "r²SCAN": 0.0, "PBEsol": 0.0}, "isotropic_a_MHz": {"HSE06": 0.01, "DD-PBE0": 0.02, "r²SCAN": 0.13, "PBEsol": 0.03}, "core's_part_of_a_in_HSE06_MHz": 0.01, "axial_b_MHz": {"HSE06": 0.55, "DD-PBE0": 0.56, "r²SCAN": 0.5, "PBEsol": 0.42}, "principal_values_in_HSE06_MHz": [1.11, -0.55, -0.53], "axis_of_b_in_HSE06": "-0.47 0.68 0.56"}, {"nucleus": "¹⁷O", "count": 1, "role": "the one with the most spin in HSE06", "place_Å": "-1.81 2.52 2.18", "neighbours": "3 Y at 2.28 to 2.40 Å", "spin_on_each_atom": {"HSE06": 0.887, "DD-PBE0": 0.898, "r²SCAN": 0.788, "PBEsol": 0.618}, "spin_in_its_sphere_in_HSE06": {"s": 0.012, "p": 0.686}, "isotropic_a_MHz": {"HSE06": -40.8, "DD-PBE0": -42.0, "r²SCAN": -85.2, "PBEsol": -20.1}, "core's_part_of_a_in_HSE06_MHz": 107, "axial_b_MHz": {"HSE06": -126, "DD-PBE0": -128, "r²SCAN": -114, "PBEsol": -87.2}, "principal_values_in_HSE06_MHz": [-293, 86.0, 85.0], "axis_of_b_in_HSE06": "0.71 -0.26 -0.66", "quadrupole_coupling_eQVzz/h_MHz": {"HSE06": -16.0, "DD-PBE0": -16.2, "r²SCAN": -14.2, "PBEsol": -10.5}, "η_in_HSE06": 0.03}, {"nucleus": "¹⁷O", "count": 1, "place_Å": "-2.07 2.24 4.94", "from_the_nearest_atom_with_the_most_spin_Å": 2.79, "neighbours": "4 Y at 2.26 to 2.32 Å", "spin_on_each_atom": {"HSE06": 0.041, "DD-PBE0": 0.038, "r²SCAN": 0.061, "PBEsol": 0.079}, "spin_in_its_sphere_in_HSE06": {"s": 0.001, "p": 0.038}, "isotropic_a_MHz": {"HSE06": -6.39, "DD-PBE0": -6.39, "r²SCAN": -9.94, "PBEsol": -4.99}, "core's_part_of_a_in_HSE06_MHz": 6.1, "axial_b_MHz": {"HSE06": -7.39, "DD-PBE0": -6.98, "r²SCAN": -10.3, "PBEsol": -12.1}, "principal_values_in_HSE06_MHz": [-21.2, 1.02, 0.98], "axis_of_b_in_HSE06": "0.12 -0.31 0.94", "quadrupole_coupling_eQVzz/h_MHz": {"HSE06": -1.27, "DD-PBE0": -1.25, "r²SCAN": -1.58, "PBEsol": -1.65}, "η_in_HSE06": 0.24}, {"nucleus": "¹⁷O", "count": 1, "place_Å": "-4.50 1.90 2.19", "from_the_nearest_atom_with_the_most_spin_Å": 2.76, "neighbours": "4 Y at 2.27 to 2.37 Å", "spin_on_each_atom": {"HSE06": 0.04, "DD-PBE0": 0.037, "r²SCAN": 0.062, "PBEsol": 0.082}, "spin_in_its_sphere_in_HSE06": {"s": 0.001, "p": 0.037}, "isotropic_a_MHz": {"HSE06": -5.95, "DD-PBE0": -5.96, "r²SCAN": -9.39, "PBEsol": -4.57}, "core's_part_of_a_in_HSE06_MHz": 6.05, "axial_b_MHz": {"HSE06": -7.29, "DD-PBE0": -6.87, "r²SCAN": -10.5, "PBEsol": -12.7}, "principal_values_in_HSE06_MHz": [-20.5, 1.37, 1.32], "axis_of_b_in_HSE06": "0.85 0.50 0.14", "quadrupole_coupling_eQVzz/h_MHz": {"HSE06": -0.55, "DD-PBE0": -0.54, "r²SCAN": -0.78, "PBEsol": -0.95}, "η_in_HSE06": 0.61}, {"nucleus": "¹⁷O", "count": 1, "place_Å": "-2.14 2.11 -0.97", "from_the_nearest_atom_with_the_most_spin_Å": 3.19, "neighbours": "3 Y at 2.15 to 2.21 Å", "spin_on_each_atom": {"HSE06": 0.022, "DD-PBE0": 0.02, "r²SCAN": 0.044, "PBEsol": 0.074}, "spin_in_its_sphere_in_HSE06": {"s": 0.001, "p": 0.021}, "isotropic_a_MHz": {"HSE06": -3.21, "DD-PBE0": -3.08, "r²SCAN": -6.14, "PBEsol": -3.37}, "core's_part_of_a_in_HSE06_MHz": 3.3, "axial_b_MHz": {"HSE06": -3.94, "DD-PBE0": -3.59, "r²SCAN": -6.94, "PBEsol": -10.5}, "principal_values_in_HSE06_MHz": [-11.1, 0.84, 0.62], "axis_of_b_in_HSE06": "0.51 -0.16 0.85", "quadrupole_coupling_eQVzz/h_MHz": {"HSE06": -1.38, "DD-PBE0": -1.38, "r²SCAN": -1.82, "PBEsol": -2.01}, "η_in_HSE06": 0.15}, {"nucleus": "⁸⁹Y", "count": 1, "place_Å": "-3.30 3.16 0.58", "from_the_nearest_atom_with_the_most_spin_Å": 2.28, "neighbours": "6 O at 2.21 to 2.37 Å", "spin_on_each_atom": {"HSE06": -0.009, "DD-PBE0": -0.008, "r²SCAN": -0.011, "PBEsol": -0.01}, "spin_in_its_sphere_in_HSE06": {"s": -0.002, "p": -0.005, "d": -0.011, "f": 0.001}, "isotropic_a_MHz": {"HSE06": 7.6, "DD-PBE0": 7.64, "r²SCAN": 7.76, "PBEsol": 6.38}, "axial_b_MHz": {"HSE06": -0.16, "DD-PBE0": -0.17, "r²SCAN": -0.18, "PBEsol": -0.18}, "principal_values_in_HSE06_MHz": [7.91, 7.62, 7.27]}, {"nucleus": "⁸⁹Y", "count": 1, "place_Å": "-0.53 3.54 3.79", "from_the_nearest_atom_with_the_most_spin_Å": 2.3, "neighbours": "6 O at 2.23 to 2.32 Å", "spin_on_each_atom": {"HSE06": -0.006, "DD-PBE0": -0.006, "r²SCAN": -0.008, "PBEsol": -0.007}, "spin_in_its_sphere_in_HSE06": {"s": -0.001, "p": -0.004, "d": -0.008, "f": 0.001}, "isotropic_a_MHz": {"HSE06": 6.54, "DD-PBE0": 6.57, "r²SCAN": 6.86, "PBEsol": 5.46}, "axial_b_MHz": {"HSE06": -0.45, "DD-PBE0": -0.44, "r²SCAN": -0.46, "PBEsol": -0.45}, "principal_values_in_HSE06_MHz": [7.13, 6.84, 5.65], "axis_of_b_in_HSE06": "0.73 -0.57 0.38"}, {"nucleus": "⁸⁹Y", "count": 1, "place_Å": "-2.93 0.76 3.37", "from_the_nearest_atom_with_the_most_spin_Å": 2.4, "neighbours": "6 O at 2.11 to 2.40 Å", "spin_on_each_atom": {"HSE06": -0.005, "DD-PBE0": -0.005, "r²SCAN": -0.007, "PBEsol": -0.006}, "spin_in_its_sphere_in_HSE06": {"s": -0.001, "p": -0.002, "d": -0.006, "f": 0.001}, "isotropic_a_MHz": {"HSE06": 5.27, "DD-PBE0": 5.12, "r²SCAN": 5.33, "PBEsol": 4.72}, "axial_b_MHz": {"HSE06": -0.68, "DD-PBE0": -0.69, "r²SCAN": -0.89, "PBEsol": -1.0}, "principal_values_in_HSE06_MHz": [6.13, 5.77, 3.91], "axis_of_b_in_HSE06": "0.43 0.70 -0.57"}], "agreement_between_methods": {"about": "Each is against HSE06. The overlap is 1 − Σ|s − s′|/Σ(|s| + |s′|) over all atoms, and is 1 where their spins are the same. The counts and the mean are over the shells above that have a principal value of 5 MHz or more in HSE06, and the mean is of the changes' sizes, in the principal value whose axis lies nearest to that of HSE06's largest. DD-PBE0 has nearly HSE06's share of exact exchange in this host, so their agreement is little test.", "DD-PBE0": {"overlap_of_the_atoms'_spins": 0.99, "shells_with_the_same_sign_of_a": "7 of 7", "same_strongest_shell": true, "mean_change_in_the_largest_principal_value_percent": 3}, "r²SCAN": {"overlap_of_the_atoms'_spins": 0.9, "shells_with_the_same_sign_of_a": "7 of 7", "same_strongest_shell": true, "mean_change_in_the_largest_principal_value_percent": 27}, "PBEsol": {"overlap_of_the_atoms'_spins": 0.74, "shells_with_the_same_sign_of_a": "7 of 7", "same_strongest_shell": true, "mean_change_in_the_largest_principal_value_percent": 39}}, "host_crystal": {"space_group": "Ia-3", "primitive_cell_Å": ["5.3045 5.3045 5.3045", "5.3045 -5.3045 -5.3045", "-5.3045 5.3045 -5.3045"], "supercell_matrix": [[-1, 1, 0], [0, -1, 1], [1, 2, 1]], "nearest_image_Å": 15}, "run_times": ["a rough start in PBEsol or PBEsol+U, an HSE06 relaxation, and the couplings in HSE06 and then in the three other methods, in VASP (159 atoms): 4,333 s on 32 vCPUs (Intel Xeon)."]}